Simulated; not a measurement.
{"formula": "SrRh(BO3)2", "space_group": "R-3", "property": "magnetocrystalline anisotropy and orbital moments", "method": {"name": "r²SCAN with spin–orbit coupling, by second variation with a local stand-in for r²SCAN's exchange–correlation kernel in the spins' response", "program": "dft", "known_error": "On 20 ferromagnetic metals in our tests, given their measured structures and orders, it had the measured easy direction for 15 and the anisotropy constant within a factor of two for 10, but another order can reverse its sign."}, "notes": ["These values belong to the calculated collinear order, which may well not be the real one, and another order would have others.", "The finest k-mesh has 3,456 points, with 73 empty bands and a smearing of 0.1 eV.", "The remaining notes are on the crystal's structure and ground state.", "Without a U, r²SCAN can turn an insulating oxide or halide with moments into a metal.", "r²SCAN can give a metal moments that are too large, or that the real one lacks, and can choose the wrong order."], "caution": "The crystal's structure or ground state is in some doubt; see the notes after the results.", "structure": {"cell": {"a": 4.868, "c": 16.628}, "sites": [["Sr", "3a", 0, 0, 0], ["Rh", "3b", 0, 0, 0.5], ["B", "6c", 0, 0, 0.2306], ["O", "18f", 0.0326, 0.4074, 0.902]], "relaxed_in": "r²SCAN", "starting_structure": "a calculated one from the Alexandria database"}, "values": {"anisotropy_constant_MJ_per_m3": null}, "ground_state": {"method": "r²SCAN", "program": "dft", "energy_above_hull_meV_per_atom": 88, "magnetic_order": "ferromagnetic", "kind_of_order_is_decided_in_this_method": false}, "notes_on_the_results": {"notes": ["None of the figures below is given as a value, since it is an oxide or a halide that comes out as a metal, which is often false and then spoils the anisotropy.", "Spin–orbit coupling is added to the collinear state by second variation. In r²SCAN the spin moments within atomic spheres are Rh 0.51, O 0.04 μB. The net spin moment gives μ₀M = 0.10 T.", "The spins come out lying in the plane at right angles to c. Along c they cost 0.041 meV per magnetic atom more, so K = −0.06 MJ/m³, to within about 0.49 from the k-points and their smearing.", "Orbital moments within atomic spheres, in second variation, with the spins along c and then along a, and positive where parallel to the atom's spin: Rh 0.048 and 0.153; O 0.003 and 0.005 μB.", "The remaining notes are on the crystal's structure and ground state.", "The magnetic order is undecided, since the lowest states are too close to rank with confidence.", "The Rh ions lie on a symmetry axis and, by a rough count from the net moment, may have their d level partly filled. Uniform strains that split it led to no clearly lower state, but no run started from a Jahn–Teller distortion that alternates from ion to ion. So r²SCAN could have missed a gap that needs such a distortion, or an order of the orbitals or charges.", "The ground state leaves out spin–orbit coupling, which is strong on Rh, and can change or remove the moments, and with them the order and any gap."]}, "run_times": {"this_property": ["r²SCAN single point with force-theorem magnetic anisotropy, 2 runs (10 atoms, 432 k-points, spin-polarised): 24 s and 74 s (3,456-point k-mesh for the non-self-consistent bands) on 16 vCPUs (AMD EPYC).", "pymatgen, Ewald sums of magnetic dipoles: 3 s on 4 vCPUs (AMD EPYC).", "Together these used 26 vCPU-minutes."]}}